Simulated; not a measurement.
{"formula": "Ca3SeS2", "space_group": "P-3m1", "property": "electronic permittivity and Born charges", "method": {"name": "HSE06 perturbation theory, with the ions held, on the structure from r²SCAN", "program": "dft", "known_error": "In our tests of HSE06 on 19 crystals without moments, the electronic permittivity was typically 2% from the measured one, and at worst 35% too low."}, "notes": ["The indices and the reflectance, at normal incidence, hold well below the gap and above the vibrations, and the polarisability is by Clausius and Mossotti's relation. A single permittivity is a mean over directions, and the single index and the reflectance follow from the mean electronic permittivity. The principal indices are listed lowest first, and the birefringence is their spread.", "Tensors have x along a and y in the plane of a and b, and a Born tensor is that of the atom at its site's listed position, with a row for each direction of the field. An element's sites are numbered in the structure's order.", "The structure's stability wasn't tested in HSE06.", "The remaining notes are on the crystal's structure and ground state.", "The gap in r²SCAN is typically 20 to 30% too narrow, by our tests."], "caution": "Some of these results are doubtful; see the notes after them.", "values": {"electronic_permittivity": 4.63, "refractive_index": 2.15, "principal_refractive_indices": [2.149, 2.154, 2.154], "birefringence": 0.005, "reflectance_below_the_gap": 0.134, "electronic_polarisability_Å3_per_formula_unit": 18.9, "electronic_permittivity_tensor": [[4.64, 0, 0], [0, 4.64, 0], [0, 0, 4.62]], "born_charges_e": [{"site": "Ca1", "mean": 2.35, "tensor": [[2.33, 0, 0], [0, 2.33, 0], [0, 0, 2.39]]}, {"site": "Ca2", "mean": 2.29, "tensor": [[2.3, 0, 0], [0, 2.3, 0], [0, 0, 2.28]]}, {"site": "Se", "mean": -2.22, "tensor": [[-2.24, 0, 0], [0, -2.24, 0], [0, 0, -2.19]]}, {"site": "S", "mean": -2.36, "tensor": [[-2.35, 0, 0], [0, -2.35, 0], [0, 0, -2.38]]}]}, "structure": {"cell": {"a": 4.083, "c": 10.008}, "sites": [["Ca", "1a", 0, 0, 0], ["Ca", "2d", "1/3", "2/3", 0.3255], ["Se", "1b", 0, 0, 0.5], ["S", "2d", "1/3", "2/3", 0.8372]], "relaxed_in": "r²SCAN", "starting_structure": "a calculated one from the Open Quantum Materials Database"}, "ground_state": {"method": "r²SCAN", "program": "dft", "energy_above_hull_meV_per_atom": 7, "magnetic_order": "none"}, "notes_on_the_results": {"notes": ["Those differ slightly, which adds to the error of any difference between the runs, and can by itself fail a check.", "The field's first k-mesh was too coarse, so HSE06's response is from a finer one."]}, "run_times": {"this_property": ["HSE06 single point (6 atoms, 36 k-points): 11 s on 16 vCPUs (Intel Xeon).", "HSE06 DFPT permittivity and Born charges with their ground state (6 atoms, 36 k-points): 3.6 min on 16 vCPUs (Intel Xeon).", "HSE06 DFPT permittivity and Born charges with their ground state (6 atoms, 72 k-points, further k-points of its own for the field's response): 76 s on 16 vCPUs (AMD EPYC).", "Together these used 82 vCPU-minutes."]}}